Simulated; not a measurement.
{"formula": "CaInPuBr6", "space_group": "P-31c", "property": "Bader charges", "method": {"name": "r²SCAN+U (U = 1 eV on Pu), with Bader's analysis of the density", "program": "our DFT code", "known_error": "In our tests on over 100 crystals, our DFT code's and VASP's mean charges of an element differed by 0.01 e in the median, and by about 0.3 e at most, in perchlorates, where our DFT code's match a calculation with all the electrons."}, "notes": ["A Bader charge is not an oxidation state: in a salt it's usually smaller, and in an alloy it also counts how the atoms share the space.", "Our own script averages the atoms' charges, and gives any maximum of the density on a bond between two like atoms of a non-metal or metalloid to those atoms.", "The values leave out spin–orbit coupling.", "The remaining notes are on the crystal's structure and ground state.", "r²SCAN+U can choose the wrong magnetic order, or give one to a crystal that really has none."], "caution": "The crystal's structure or ground state is in some doubt; see the notes after the results.", "structure": {"cell": {"a": 7.512, "c": 13.933}, "sites": [["Ca", "2c", "1/3", "2/3", 0.25], ["In", "2b", 0, 0, 0], ["Pu", "2d", "2/3", "1/3", 0.25], ["Br", "12i", 0.0007, 0.3658, 0.6328]], "relaxed_in": "r²SCAN+U (U = 1 eV on Pu)", "starting_structure": "a calculated one from the Alexandria database"}, "values": {"mean_charges_e": {"Ca": 1.57, "In": 0.79, "Pu": 1.95, "Br": -0.72}, "mean_basin_volumes_Å3": {"Ca": 13.9, "In": 33.5, "Pu": 21.7, "Br": 43.4}}, "ground_state": {"method": "r²SCAN+U", "program": "our DFT code", "energy_above_hull_meV_per_atom": 9, "magnetic_order": "ferromagnetic", "kind_of_order_is_decided_in_this_method": false}, "notes_on_the_results": {"notes": ["The basins leave out 3% of the cell, where the density is under 0.001 electrons per bohr³.", "The remaining notes are on the crystal's structure and ground state.", "The ground state's moments on plutonium are the spins alone, without the orbital moments that spin–orbit coupling brings. The real moments on plutonium, and their order, may be quite different, or they may vanish.", "The magnetic order is undecided, since the lowest states are too close to rank with confidence. The spins lie 7.5 Å or more apart and hardly couple, so they would be paramagnetic at all but the lowest temperatures.", "An order of the f orbitals strains the crystal by up to 0.3% and shifts atoms by up to 0.02 Å, which is averaged out in the structure that is given."]}, "run_times": {"this_property": ["Our DFT code, r²SCAN+U single point with Bader charges (18 atoms, 60 k-points, spin-polarised): 2.2 min on 16 vCPUs (Intel Xeon)."]}}